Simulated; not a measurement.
{"formula": "Ti(HAsO4)2·H2O", "space_group": "P2_1/c", "property": "spin–orbit splittings at the band edges", "method": {"name": "r²SCAN with spin–orbit coupling", "program": "dft", "known_error": "In our tests on 11 semiconductors with no atom heavier than tellurium, r²SCAN's split-off energies were typically 5% under the measured ones (in Carrier and Wei, arXiv:cond-mat/0403409), while its gaps are usually too narrow, and its spin splittings have had only one test against measurement (Sakano et al., arXiv:1205.3005)."}, "notes": ["The bands, and so the gap, were made self-consistent with spin–orbit coupling, with no atom moved.", "The crystal has an inversion, which with time reversal keeps every level twofold, so no band's spins are split.", "Coordinates of k are in the reciprocal axes of the conventional cell.", "The remaining notes are on the crystal's structure and ground state.", "In a wide-gap oxide of Ti, V, Nb, Ta, Mo or W, the gap in r²SCAN+rVV10 is typically 0 to 15% below the measured edge of absorption, by our tests."], "values": {"r²SCAN_gap_without_the_coupling_eV": 3.6, "r²SCAN_gap_with_the_coupling_eV": 3.6, "valence_top_at": "near k = (0.17, 0, −0.42)", "conduction_bottom_at": "zone-boundary point k = (0.5, 0.5, 0)", "valence_spin_splitting_meV": 0, "valence_spin_splitting_coefficient_α_eV_Å": 0, "conduction_spin_splitting_meV": 0, "conduction_spin_splitting_coefficient_α_eV_Å": 0}, "structure": {"cell": {"a": 8.738, "b": 5.05, "c": 16.184, "beta": 110.43}, "sites": [["Ti", "4e", 0.2422, 0.2428, 0.4893], ["H", "4e", 0.1597, 0.0774, 0.2411], ["H", "4e", 0.2007, 0.6093, 0.2539], ["H", "4e", 0.3072, 0.716, 0.831], ["H", "4e", 0.4265, 0.7365, 0.732], ["As", "4e", 0.001, 0.7419, 0.3902], ["As", "4e", 0.4688, 0.7379, 0.6016], ["O", "4e", 0.0488, 0.0612, 0.4121], ["O", "4e", 0.0979, 0.2455, 0.2223], ["O", "4e", 0.131, 0.1237, 0.065], ["O", "4e", 0.1691, 0.5531, 0.4134], ["O", "4e", 0.2625, 0.7257, 0.767], ["O", "4e", 0.3009, 0.5754, 0.0589], ["O", "4e", 0.3684, 0.1314, 0.416], ["O", "4e", 0.4381, 0.0773, 0.0666], ["O", "4e", 0.476, 0.2443, 0.7865]], "relaxed_in": "r²SCAN+rVV10", "starting_structure": "a calculated one from the Materials Project"}, "ground_state": {"method": "r²SCAN+rVV10", "program": "dft", "energy_above_hull_meV_per_atom": 0, "magnetic_order": "none"}, "notes_on_the_results": {"notes": ["Without the coupling, neither edge is a threefold level that lies clear of the other bands, so no split-off energy is given."]}, "run_times": {"this_property": ["r²SCAN single point, 2 runs (64 atoms): 8 s (18 k-points) and 19 s (60 k-points) on 16 vCPUs (AMD EPYC).", "r²SCAN single point with band energies, 2 runs (64 atoms, 18 k-points): 20 s (bands at 32 k-points) and 31 s (bands at 43 k-points) on 16 vCPUs (AMD EPYC).", "r²SCAN+SOC single point with band energies (64 atoms, 18 k-points, with a search for the band edges over many further k-points): 47 s on 16 vCPUs (AMD EPYC).", "Together these used 33 vCPU-minutes."]}}